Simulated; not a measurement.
{"formula": "Ca5Bi3F", "space_group": "I4/mcm", "property": "point defect", "of": {"defect": "interstitial H"}, "method": {"name": "DD-RSH-CAM supercell at one k-point, with the atoms held where r²SCAN+rVV10 left them after a search in PBEsol, and corrected for its size", "program": "VASP 6.6.1, with our DFT code for the band gap and the permittivities, and pydefect 0.10.1 for the correction", "known_error": "Hydrogen's levels were 0.13 eV from measured ones on average in eight semiconductors."}, "notes": ["Charges from +1 to −1 were calculated, in a supercell of 72 atoms whose images lie 12.2 Å apart. There, at one mean-value k-point, away from Γ, VASP relaxed twelve defect structures with PBEsol, and then, with r²SCAN+rVV10, the best at each charge that the defect held. A relaxation stops, often at its first step in the second functional, once it is predicted to gain under 4 meV more in the first or 8 meV in the second, and that gain is counted. One that runs out of steps may have up to 50 meV left. The size correction (after Kumagai and Oba) uses a static permittivity of 18 to 25 by axis, from our DFT code's perturbation theory with r²SCAN. That functional gives this crystal a direct gap of only 0.48 eV, so the permittivity is a rough one, from a coarse k-mesh that avoids the points of high symmetry.", "VASP then ran DD-RSH-CAM on two of the defect's structures and on the perfect cell, with the atoms held. Those are the states that were stable in r²SCAN or might become so, and the hybrid hasn't tested any other charge. The valence-band top is the perfect cell's highest level, moved by r²SCAN's step from its k-point to the true top, and the gap of 0.4 eV is DD-RSH-CAM's by our DFT code. Spin–orbit coupling is left out, and may narrow that gap by up to about 1 eV. DD-RSH-CAM's share of exact exchange falls from 100% at short range to 9% at long range, which is the inverse of the crystal's electronic permittivity, and is half way between at 0.4 Å.", "Only its likeliest places were calculated, so a lower one may have been missed. Only the nearest neighbours are listed, so longer bonds may be left out.", "A shallow level's depth isn't the hybrid's own, since the model takes its mass and permittivity from the study in r²SCAN. In our tests on seven alkali halides, DD-RSH-CAM's gap was within 0.45 eV of the measured one in five, and 0.8 and 1.3 eV too wide in the two fluorides. So this gap may be too wide, and levels may lie nearer one edge or both than is given.", "The remaining notes are on the crystal's structure and ground state.", "Without spin–orbit coupling, the gap in r²SCAN+rVV10 of a compound of Pb, Bi or Po can be far wider than the real one, as it is in PbTe and Bi₂Te₃.", "With spin–orbit coupling a gap in r²SCAN+rVV10 is usually too narrow, so it needn't be nearer the real one than the gap without."], "caution": "Some of these results are doubtful; see the notes after them.", "values": {"host_band_gap_eV": 0.42, "stable_charges": [0, -1], "transition_levels": [{"charges": "0/-1", "above_valence_band_eV": 0.0, "below_conduction_band_eV": 0.42, "kind": "shallow acceptor"}]}, "structure": {"cell": {"a": 8.601, "c": 13.937}, "sites": [["Ca", "4c", 0, 0, 0], ["Ca", "16l", 0.1466, 0.6466, 0.1421], ["Bi", "4a", 0, 0, 0.25], ["Bi", "8h", 0.3429, 0.8429, 0], ["F", "4b", 0, 0.5, 0.25]], "relaxed_in": "r²SCAN+rVV10", "starting_structure": "a guess, made by putting other elements into another crystal's structure, and relaxing or resizing it with learned potentials"}, "ground_state": {"method": "r²SCAN+rVV10", "program": "our DFT code", "energy_above_hull_meV_per_atom": 0, "magnetic_order": "none"}, "notes_on_the_results": {"notes": ["Those differ slightly, which adds to the error of any difference between the runs, and can by itself fail a check.", "As the Fermi level rises through the gap, the defect's charge goes from 0 to −1. (0/−1) is shallow: no deeper state of its hole was found, and a hydrogen-like model with a calculated band mass of 0.29 free-electron masses binds it by under 0.01 eV. No positive state was found to be stable in the gap.", "Counting from the valence-band top, the study from r²SCAN+rVV10's energies, in HSE06's gap of 0.4 eV, has (0/−1) shallow, under 0.01 eV from the valence-band top by a hydrogen-like model.", "At a charge of −1, it has 4 Ca at 2.15 to 2.51 Å and 1 F at 2.37 Å.", "In DD-RSH-CAM some of the charge is in a band at a charge of 0, so that state is left out.", "These further numbers aren't settled. A state at a charge of 0 isn't counted, since some of the charge is in a band. If it is counted, then by DD-RSH-CAM's own states, at 0 and −1, (0/−1) lies 0.13 eV inside the valence band. The energy of so spread a hole depends on the cell. At its one k-point, the perfect crystal's highest filled level lies 0.35 eV below the valence-band top, and the hole gains up to 0.13 eV by exchange with itself."]}, "run_times": {"this_property": ["Our DFT code, r²SCAN DFPT permittivity and Born charges with their ground state (18 atoms, 75 k-points, further k-points of its own for the field's response): 96 s on 16 vCPUs (AMD EPYC).", "Our DFT code, RPA@r²SCAN dielectric matrix at one q-point with its ground state (18 atoms, 1 k-point, 2,151 empty bands, 100 eV screening cutoff): 68 s on 16 vCPUs (AMD EPYC).", "Our DFT code, DD-RSH-CAM single point (18 atoms, 32 k-points): 3.2 min on 16 vCPUs (AMD EPYC).", "Our DFT code, DD-RSH-CAM's screened stand-in single point with band energies (18 atoms, 32 k-points, bands at 1 k-point): 2.9 min on 16 vCPUs (AMD EPYC).", "Our DFT code, r²SCAN single point, 2 runs (18 atoms): 12 s (16 k-points) and 19 s (75 k-points) on 4 vCPUs (AMD EPYC).", "Our DFT code, r²SCAN single point with band energies (18 atoms, 75 k-points, bands at 49 k-points): 19 s on 16 vCPUs (AMD EPYC).", "Our DFT code, r²SCAN single point with band energies (18 atoms, 75 k-points, bands at 3 k-points): 18 s on 4 vCPUs (AMD EPYC).", "Our DFT code, HSE06 single point with band energies (18 atoms, 32 k-points, bands at 1 k-point): 2.6 min on 16 vCPUs (AMD EPYC).", "Our DFT code, r²SCAN single point with band energies (18 atoms, 75 k-points, bands at 4 k-points): 16 s on 4 vCPUs (AMD EPYC).", "Our DFT code, r²SCAN DFPT permittivity and Born charges with their ground state (18 atoms, 16 k-points): 2.9 min on 16 vCPUs (AMD EPYC).", "Our DFT code, r²SCAN DFPT Γ-point phonons with their ground state (18 atoms, 16 k-points): 18 min on 16 vCPUs (AMD EPYC).", "pydefect, finite-size charge corrections, 13 runs: 2 to 3 s each on 4 vCPUs, summing to 29 s.", "Its runs, timed or not, include those on the perfect crystal, and the semilocal search for the defect's structures."]}}